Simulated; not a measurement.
{"formula": "ZrS2", "space_group": "P6_3mc", "property": "point defect", "of": {"defect": "S vacancy", "site": ["S", "2a", 0, 0, 0.1216]}, "method": {"name": "DD-RSH-CAM supercell at one k-point, with the atoms held where r²SCAN+rVV10 left them after a search in PBEsol, and corrected for its size", "program": "VASP 6.6.1, with our DFT code for the band gap and the permittivities, and pydefect 0.10.1 for the correction", "known_error": "Seven anion vacancies' levels were 0.2 eV from measured ones on average."}, "notes": ["The remaining notes are on the crystal's structure and ground state.", "The gap in r²SCAN+rVV10 is typically 20 to 30% too narrow, by our tests."], "caution": "Some of these results are doubtful; see the notes after them.", "structure": {"cell": {"a": 3.677, "c": 11.854}, "sites": [["Zr", "2b", "1/3", "2/3", 0], ["S", "2a", 0, 0, 0.1216], ["S", "2b", "1/3", "2/3", 0.3785]], "relaxed_in": "r²SCAN+rVV10", "starting_structure": "a calculated one from the Open Quantum Materials Database"}, "values": {"stable_charges": null, "transition_levels": null}, "ground_state": {"method": "r²SCAN+rVV10", "program": "our DFT code", "energy_above_hull_meV_per_atom": 0, "magnetic_order": "none"}, "notes_on_the_results": {"notes": ["Charges from +2 to 0 were calculated, in a supercell of 54 atoms whose images lie 11.0 Å apart. There, at one mean-value k-point, away from Γ, VASP relaxed six defect structures with PBEsol, and then, with r²SCAN+rVV10, the best at each charge that the defect held. A relaxation stops, often at its first step in the second functional, once it is predicted to gain under 4 meV more in the first or 8 meV in the second, and that gain is counted. One that runs out of steps may have up to 50 meV left. The size correction (after Kumagai and Oba) uses a static permittivity of 5 to 43 by axis. Of two sites it is on the one that is lowest at a charge of +2, by 0.01 eV in PBEsol. Its other charges were started only there, and on another site its levels may differ.", "VASP then ran DD-RSH-CAM on two of the defect's structures and on the perfect cell, with the atoms held. Those are the states that were stable in r²SCAN or might become so, and the hybrid hasn't tested any other charge. The valence-band top is the perfect cell's highest level, moved by r²SCAN's step from its k-point to the true top, and the gap of 2.0 eV is DD-RSH-CAM's by our DFT code. DD-RSH-CAM's share of exact exchange falls from 100% at short range to 13% at long range, which is the inverse of the crystal's electronic permittivity, and is half way between at 0.4 Å. Where a band edge is made of d levels whose shell isn't full, DD-RSH-CAM's gap can be far too wide: by 1 to 3 eV in the monoxides from MnO to NiO (Liu et al., 2020, J. Phys.: Condens. Matter 32, 015502). In our tests it is 0.7 eV too wide in TiO₂, whose shell is empty, and in LiCoO₂, whose cobalt has no moment, it is 6.5 eV where HSE06 gives 4.2.", "Its levels in DD-RSH-CAM aren't settled, since at a charge of +1 a carrier has a wide orbital, which in so small a cell gains up to 0.2 eV too much by exchange with itself.", "Counting from the valence-band top, the study from r²SCAN+rVV10's energies, in HSE06's gap of 1.8 eV, has (+2/+1) not settled; (+1/0) not settled. Not all of that study's levels are settled.", "These further numbers aren't settled. By DD-RSH-CAM's own states, at +2 and +1, (+2/+1) lies 0.58 eV below the conduction-band bottom. The energy of an electron in a wide orbital depends on the cell. At its one k-point, the perfect crystal's lowest empty level lies 0.20 eV above the conduction-band bottom, and the electron gains up to 0.22 eV by exchange with itself."]}, "run_times": {"this_property": ["Our DFT code, r²SCAN DFPT permittivity and Born charges with their ground state (6 atoms, 192 k-points, 576-point k-mesh for the density and further k-points of its own for the field's response): 50 s on 4 vCPUs (AMD EPYC).", "Our DFT code, RPA@r²SCAN dielectric matrix at one q-point with its ground state (6 atoms, 9 k-points, 1,246 empty bands, 150 eV screening cutoff): 33 s on 16 vCPUs (Intel Xeon).", "Our DFT code, DD-RSH-CAM single point (6 atoms, 192 k-points): 27 s on 16 vCPUs (Intel Xeon).", "Our DFT code, DD-RSH-CAM's screened stand-in single point with band energies (6 atoms, 192 k-points, bands at 1 k-point): 34 s on 16 vCPUs (Intel Xeon).", "Our DFT code, r²SCAN single point, 2 runs (6 atoms): 6 s (72 k-points) and 8 s (400 k-points) on 4 vCPUs (AMD EPYC).", "Our DFT code, r²SCAN single point with band energies, 4 runs (6 atoms): from 6 s (72 k-points, bands at 24 k-points) to 9 s (72 k-points, bands at 64 k-points) on 4 vCPUs (AMD EPYC), summing to 30 s.", "Our DFT code, HSE06 single point with band energies (6 atoms, 192 k-points, bands at 1 k-point): 22 s on 16 vCPUs (AMD EPYC).", "Our DFT code, r²SCAN DFPT Γ-point phonons, permittivity and Born charges with their ground state (6 atoms, 192 k-points, 576-point k-mesh for the density and further k-points of its own for the field's response): 22 s on 16 vCPUs (AMD EPYC).", "pydefect, finite-size charge corrections, 12 runs: 2 to 4 s each on 4 vCPUs, summing to 33 s.", "Its runs, timed or not, include those on the perfect crystal, and the semilocal search for the defect's structures."]}}